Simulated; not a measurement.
{"what": "Modifying a surface, as before an etch: added N, on bare InP(110)", "coverage": "24 N atoms in the cell, which is 16.3 per nm², or 4 for each (1×1) cell of the unreconstructed face", "series": "The coverage changes, through 2, 4, 6, 12, 18 and 24 in the cell.", "method": "Plane-wave PAW DFT in our DFT code, with a smooth cutoff centred on 570 eV, a Γ-centred 3×3 mesh, a dipole correction, and Gaussian smearing of 0.02 eV, extrapolated to zero. Slabs and gases were relaxed in r²SCAN+rVV10. RPBE, rev-vdW-DF2 and HSE06 are single points on the r²SCAN+rVV10 structures and lattice, and of those only rev-vdW-DF2 has dispersion. The cell keeps the untreated lattice, so a modified layer can be strained. Energies have no zero-point, thermal or spin–orbit terms, and none is a barrier. Each slab's energy had a search for lower electronic states, spin-polarised ones included (a lighter one in HSE06). Each gas is the lowest of a few shapes, in each functional's own lowest spin, which needn't be the measured ground state.", "starting_surface": "In₃₀P₃₀, over 147.0 Å². The slab was cut from the bulk crystal, with 5 atomic layers and a bare, relaxed back. The lowest 2 are held.", "search": "Basin hopping with short anneals, on the learned potentials PET-MAD-XS and PET-MAD-S (1.6), which have no spin, tried 16,344 structures, with the added atoms on the surface, in its bonds and beneath it. From the lowest, 200 more were tried on another learned potential. The lowest structures at a neighbouring coverage (after a further search) and with other added elements were also tried here, first on a learned potential. The structure shown was missed by this coverage's own search, and found by a further search from a neighbouring coverage's lowest. The surface's own atoms could move, but none was added or lost. A structure didn't count if a molecule had come off, if two like added atoms had bonded, if one lay among the held atoms, or if it stood over 6 Å above the starting top. DFT calculated 30 of them and relaxed 26, with PET-MAD-S choosing the optimiser's steps. The lowest in this cell needn't be the real surface's form, nor one that it can reach.", "known_errors": "This kind's check against measurements passed for structures, and missed for energies and levels. In r²SCAN+rVV10, 25 bond lengths of adatoms on metals, Si and Ge were off by a mean 1.3% (0.03 Å), and the commonest site was right in all 30 layers, though for I on Ni(100) the lowest structure was a rebuilt one, and not the measured overlayer. It overbound H, O, Cl and I on metals by a mean 12% of the bond to the free atom (0.41 eV in 14 cases, against a mark of 8%), and by 28% in the four with a halogen. On those 14, rev-vdW-DF2 erred by 12% and RPBE by 5%. They take the lowest calculated coverage, which can be below the measured one. In r²SCAN+rVV10, eight changes of a work function, ionisation energy or electron affinity were off by a mean 38% (0.51 eV, against a mark of 25%), and 11 of 12 measured signs were right. The largest error was 87% (2.6 eV), for O on diamond, where the search found a rebuilt layer that the real surface needn't have. No binding energy was checked on a semiconductor. Against nine measured enthalpies of reactions among main-group gases, the bare electronic energies were off by a mean 2% (0.16 eV) in r²SCAN+rVV10, 8% in RPBE, 5% in rev-vdW-DF2 and 2% in HSE06. Against four of tungsten's fluorides, which also lack spin–orbit coupling, r²SCAN+rVV10 overbound by a mean 7% (0.9 eV). Removal energies haven't been checked against measurements, and aren't etch rates. They can jump by several eV between coverages, with how well the hole heals. Of about 1,600 whose remaining atoms another calculation also reached, a fifth were over 10% lower with the rest in its lowest known form. RPBE's removal energies can be far below the others'. In one test each on Si, TiN and HfO₂, relaxing the slabs in RPBE at its own volume raised them by 1, 5 and 19% (up to 0.65 eV), which closed under a fifth of that difference. A second search, twice as hard and from another seed, ended over 0.05 eV a cell above or below the first in 3 of 78 plain overlayers, and in 33 of 76 rebuilt layers. Those 33 differed by a median 3% of the mean reaction energy (0.04 eV), and four by over 10%. On the same structures and one k-point, VASP differed from our DFT code by a mean 0.7% in both 173 reaction energies (0.01 eV) and 100 removal energies (0.03 eV). Lower structures can still have been missed. A rebuilt layer's shift of levels depends on the structure that its search ended in, which all the methods share. In 76 such layers a second search moved it by a mean 22% (0.24 eV) in r²SCAN+rVV10, and by up to 2 eV, with a change of sign. It moved 78 plain overlayers' shifts by a mean 4%, and seven of those by 0.05 to 0.5 eV.", "lowest_structure_in_r²SCAN+rVV10": "Back bonds broken in the cell: 36. Added atoms that lie beneath a neighbour: 14. Atoms other than H, N, O, S and halogens that lie over 1.2 Å from the starting places that they best match: 6 In (up to 4.3 Å; 1 lifted by over 1.5 Å, and at most 2.4) and 7 P (up to 4.6 Å). With so many moved, another matching of the atoms could give far fewer broken and new bonds. New bonds among the surface's own atoms: 3 In–In and 1 In–P. At least one group is held only by a long bond or hydrogen bond, which the counts of bonds, here and in the removals, can leave out.", "reaction_energies_eV (negative is downhill)": [{"reaction": "1/2 N₂(g) → N(surface)", "mean_from_the_starting_surface": {"r²SCAN+rVV10": -0.26, "RPBE": 0.28, "rev-vdW-DF2": -0.14, "HSE06": -0.04}, "methods_on_its_sign": "they disagree, though the two with dispersion agree", "mean_from_18_to_24_in_the_cell": {"r²SCAN+rVV10": -0.37, "RPBE": 0.26, "rev-vdW-DF2": -0.24, "HSE06": -0.07}}, {"reaction": "N(g) → N(surface)", "mean_from_the_starting_surface": {"r²SCAN+rVV10": -5.05, "RPBE": -4.77, "rev-vdW-DF2": -5.3, "HSE06": -4.94}, "methods_on_its_sign": "they agree"}, {"reaction": "NH₃(g) → N(surface) + 3/2 H₂(g)", "mean_from_the_starting_surface": {"r²SCAN+rVV10": 0.73, "RPBE": 1.09, "rev-vdW-DF2": 0.7, "HSE06": 1.08}, "methods_on_its_sign": "they agree"}], "taking_off_an_atom": {"about": "The energy to take one atom of the surface into the gas, alone or with ligands from within 5 Å. PET-MAD-S ranked up to 12 unlike atoms that have enough within that reach, mostly with only their own and the nearest others, and DFT relaxed what the easiest of those left behind. That had no further search, so each value is an upper bound on its reaction's energy in this cell. A lone atom was taken from a modified site. Bonds and moves are net changes, since a like atom can drop into the hole. Only these products were tried.", "from_this_surface": [{"leaves_as": "In(g)", "its_unpaired_electrons_in_r²SCAN+rVV10": 1, "energy_eV": {"r²SCAN+rVV10": 3.49, "RPBE": 2.87, "rev-vdW-DF2": 3.53, "HSE06": 2.98}, "methods_on_the_sign": "they agree", "bonds_cut": {"In–N": 1}, "net_bonds_gained_by_the_rest": {"In–N": 1, "In–In": -1}, "atoms_tried": 7, "largest_move_of_the_rest_Å": 0.87}], "from_the_starting_surface": [{"leaves_as": "In(g)", "its_unpaired_electrons_in_r²SCAN+rVV10": 1, "energy_eV": {"r²SCAN+rVV10": 5.54, "RPBE": 4.17, "rev-vdW-DF2": 4.62, "HSE06": 5.3}, "methods_on_the_sign": "they agree", "bonds_cut": {"In–P": 3}, "net_bonds_gained_by_the_rest": {"P–P": 2, "In–P": -2}, "atoms_tried": 2, "largest_move_of_the_rest_Å": 1.55, "with_the_rest_in_its_lowest_known_form": {"about": "Another calculation reached a lower structure of the remaining atoms, by taking InO off the surface with added O (1 in the cell). Getting there from this one may take several hops, which weren't calculated.", "energy_eV": {"r²SCAN+rVV10": 5.02, "RPBE": 3.9, "rev-vdW-DF2": 4.41, "HSE06": 4.75}}}]}, "the_modified_layer": {"about": "All in r²SCAN+rVV10, as means over each group. For the surface's own atoms, two numbers are the values before and after the modification. Bonds are judged by distance. A back bond joins two of the starting surface's atoms, other than H and terminal groups, and counts as broken once it's 25% longer or another atom has gone into it. ICOHP (more negative for a stronger covalent bond, and not a bond energy) and the bond order ICOBI come from our DFT code's own, still provisional projection, and compare only between bonds of the same elements. Bader's charges are left out where their basins are in doubt. Löwdin's depend on the projection, and show only trends.", "added_atoms": [{"atoms": "5 N, bonded to 1 In and 2 P, with at least one of those over 0.6 Å above it", "height_over_those_Å": 0.16, "Bader_charge_e": -2.07, "Löwdin_charge_e": -0.91, "N–P": {"length_Å": 1.681, "range_Å": [1.63, 1.79], "ICOHP_eV": -9.17, "ICOBI": 0.86}, "N–In": {"length_Å": 2.275, "range_Å": [2.18, 2.41], "ICOHP_eV": -3.31, "ICOBI": 0.48}}, {"atoms": "4 N, bonded to 2 P", "height_over_those_Å": 0.6, "Bader_charge_e": -2.16, "Löwdin_charge_e": -0.95, "N–P": {"length_Å": 1.609, "range_Å": [1.57, 1.64], "ICOHP_eV": -10.88, "ICOBI": 1.01}}, {"atoms": "3 N, bonded to 1 In and 2 P", "height_over_those_Å": 0.56, "Bader_charge_e": -2.07, "Löwdin_charge_e": -0.89, "N–In": {"length_Å": 2.297, "range_Å": [2.27, 2.35], "ICOHP_eV": -3.34, "ICOBI": 0.49}, "N–P": {"length_Å": 1.676, "range_Å": [1.65, 1.7], "ICOHP_eV": -9.37, "ICOBI": 0.87}}, {"atoms": "3 N, bonded to 3 In and 1 P, with at least one of those over 0.6 Å above it", "height_over_those_Å": -0.02, "Bader_charge_e": -1.86, "Löwdin_charge_e": -0.91, "N–In": {"length_Å": 2.26, "range_Å": [2.17, 2.38], "ICOHP_eV": -3.43, "ICOBI": 0.5}, "N–P": {"length_Å": 1.66, "range_Å": [1.63, 1.68], "ICOHP_eV": -9.71, "ICOBI": 0.91}}, {"atoms": "2 N, bonded to 2 In and 1 P, with at least one of those over 0.6 Å above it", "height_over_those_Å": -0.01, "Bader_charge_e": -1.88, "Löwdin_charge_e": -0.93, "N–In": {"length_Å": 2.183, "range_Å": [2.12, 2.33], "ICOHP_eV": -4.39, "ICOBI": 0.63}, "N–P": {"length_Å": 1.614, "ICOHP_eV": -11.09, "ICOBI": 1.05}}, {"atoms": "2 N, bonded to 2 In and 1 P", "height_over_those_Å": 0.55, "Bader_charge_e": -1.85, "Löwdin_charge_e": -0.9, "N–In": {"length_Å": 2.252, "range_Å": [2.16, 2.41], "ICOHP_eV": -3.79, "ICOBI": 0.57}, "N–P": {"length_Å": 1.627, "ICOHP_eV": -10.83, "ICOBI": 1.05}}, {"atoms": "2 N, bonded to 2 P, with at least one of those over 0.6 Å above it", "height_over_those_Å": -0.6, "Bader_charge_e": -2.19, "Löwdin_charge_e": -0.98, "N–P": {"length_Å": 1.634, "range_Å": [1.61, 1.67], "ICOHP_eV": -10.19, "ICOBI": 0.92}}, {"atoms": "1 N, bonded to 3 P, with at least one of those over 0.6 Å above it", "height_over_those_Å": -0.55, "Bader_charge_e": -2.19, "Löwdin_charge_e": -0.92, "N–P": {"length_Å": 1.735, "ICOHP_eV": -7.77, "ICOBI": 0.71}}, {"atoms": "1 N, bonded to 2 In and 2 P, with at least one of those over 0.6 Å above it", "height_over_those_Å": -0.18, "Bader_charge_e": -2.01, "Löwdin_charge_e": -0.9, "N–In": {"length_Å": 2.299, "range_Å": [2.24, 2.36], "ICOHP_eV": -3.19, "ICOBI": 0.44}, "N–P": {"length_Å": 1.742, "ICOHP_eV": -7.66, "ICOBI": 0.73}}, {"atoms": "1 N, bonded to 1 In and 1 P", "height_over_those_Å": 0.96, "Bader_charge_e": -1.85, "Löwdin_charge_e": -0.91, "N–In": {"length_Å": 2.078, "ICOHP_eV": -5.46, "ICOBI": 0.8}, "N–P": {"length_Å": 1.594, "ICOHP_eV": -11.7, "ICOBI": 1.11}}], "lowest_and_highest_added_atom_over_the_starting_top_Å": [-2.67, 1.23], "mean_distance_to_the_nearest_like_added_atom_Å": {"N": 2.56}, "the_surface's_atoms": [{"atoms": "7 In, bonded to 1 N of the added atoms", "rise_Å": 0.29, "Bader_charge_e": [0.93, 1.03], "change_of_Löwdin_charge_e": 0.12, "back_bonds_an_atom": {"before": 3.9, "kept": 2.4, "broken": 1.4, "new": {"In": 0.3}}, "kept_back_bonds": {"to": "P", "length_Å": [2.563, 2.611], "ICOHP_eV": [-4.36, -4.11], "ICOBI": [0.768, 0.723]}}, {"atoms": "3 In, bonded to 2 N of the added atoms", "rise_Å": 0.36, "Bader_charge_e": [0.89, 1.1], "change_of_Löwdin_charge_e": 0.24, "back_bonds_an_atom": {"before": 3.3, "kept": 0.7, "broken": 2.7, "new": {"In": 0.7, "P": 0.3}}, "kept_back_bonds": {"to": "P", "length_Å": [2.55, 2.557], "ICOHP_eV": [-4.38, -4.23], "ICOBI": [0.767, 0.724]}}, {"atoms": "5 In, bonded to 3 N of the added atoms", "rise_Å": 0.01, "Bader_charge_e": [0.91, 1.3], "change_of_Löwdin_charge_e": 0.4, "back_bonds_an_atom": {"before": 3.6, "kept": 0.6, "broken": 3.0, "new": {"In": 0.4}}, "kept_back_bonds": {"to": "P", "length_Å": [2.582, 2.499], "ICOHP_eV": [-4.2, -5.02], "ICOBI": [0.735, 0.828]}}, {"atoms": "1 P, bonded to 1 N of the added atoms", "rise_Å": 0.05, "Bader_charge_e": [-0.96, 0.23], "change_of_Löwdin_charge_e": 0.57, "back_bonds_an_atom": {"before": 4.0, "kept": 3.0, "broken": 1.0}, "kept_back_bonds": {"to": "In", "length_Å": [2.555, 2.657], "ICOHP_eV": [-4.38, -3.9], "ICOBI": [0.759, 0.668]}}, {"atoms": "10 P, bonded to 4 N of the added atoms", "rise_Å": 0.25, "Bader_charge_e": [-0.88, 3.55], "change_of_Löwdin_charge_e": 2.09, "back_bonds_an_atom": {"before": 3.4, "kept": 0.0, "broken": 3.4}}], "broken_back_bonds_in_the_cell": 36}, "levels_eV": {"about": "The edges are the highest filled and lowest empty levels on the mesh, from the vacuum over the top face. The whole slab's are often states of its untreated back, so the upper half's take only levels with a third or more of their weight above about the starting slab's middle, and can jump by 1 eV or more as a level crosses that share. They are a thin slab's, which may be surface states, and aren't the bulk's ionisation energy or electron affinity.", "edges": {"r²SCAN+rVV10": {"before": {"whole_slab": [-5.41, -4.01], "upper_half": [-5.41, -4.01]}, "after": {"whole_slab": [-5.66, -4.35], "upper_half": [-5.66, -4.35]}}, "HSE06": {"before": {"whole_slab": [-5.6, -3.83], "upper_half": [-5.6, -3.83]}, "after": {"whole_slab": [-5.85, -4.13], "upper_half": [-5.85, -4.13]}}}, "rise_of_the_vacuum_level_over_the_held_atoms'_potential": {"r²SCAN+rVV10": 0.24, "RPBE": 0.19, "rev-vdW-DF2": 0.26, "HSE06": 0.24}}, "other_structures": {"others_that_r²SCAN+rVV10_relaxed_to_within_0.01_to_0.2_eV_a_cell": 0, "some_with_other_sites_or_bonds (which needn't be the next lowest)": [{"r²SCAN+rVV10_energy_above_this_one_eV_a_cell": 0.72, "added_atoms": "7 N bonded to 1 In and 2 P, with at least one of those over 0.6 Å above it; 5 N bonded to 2 P; 4 N bonded to 2 In and 1 P, with at least one of those over 0.6 Å above it; 2 N bonded to 1 In and 1 P; 2 N bonded to 3 P, with at least one of those over 0.6 Å above it; 1 N bonded to 1 In and 1 P, with at least one of those over 0.6 Å above it; 1 N bonded to 1 In and 2 P; 1 N bonded to 2 In and 1 P; 1 N bonded to 2 In and 2 P, with at least one of those over 0.6 Å above it. Broken bonds of the surface's own: 37. New ones: 4."}, {"r²SCAN+rVV10_energy_above_this_one_eV_a_cell": 0.79, "added_atoms": "6 N bonded to 2 P; 5 N bonded to 1 In and 2 P, with at least one of those over 0.6 Å above it; 5 N bonded to 2 In and 1 P, with at least one of those over 0.6 Å above it; 2 N bonded to 2 In and 2 P, with at least one of those over 0.6 Å above it; 2 N bonded to 3 P, with at least one of those over 0.6 Å above it; 1 N bonded to 1 In and 1 P; 1 N bonded to 1 In and 1 P, with at least one of those over 0.6 Å above it; 1 N bonded to 1 In and 2 P; 1 N bonded to 3 In and 1 P, with at least one of those over 0.6 Å above it. Broken bonds of the surface's own: 38. New ones: 6."}, {"r²SCAN+rVV10_energy_above_this_one_eV_a_cell": 1.06, "added_atoms": "8 N bonded to 1 In and 2 P, with at least one of those over 0.6 Å above it; 5 N bonded to 2 In and 1 P, with at least one of those over 0.6 Å above it; 3 N bonded to 2 P; 2 N bonded to 2 In and 1 P; 2 N bonded to 3 In and 1 P, with at least one of those over 0.6 Å above it; 1 N bonded to 1 In and 2 P; 1 N bonded to 2 In and 2 P, with at least one of those over 0.6 Å above it; 1 N bonded to 2 P, with at least one of those over 0.6 Å above it; 1 N bonded to 3 P, with at least one of those over 0.6 Å above it. Broken bonds of the surface's own: 36. New ones: 4."}]}, "structure": {"about": "Relaxed in r²SCAN+rVV10, in Cartesian Å, and without its 24 deepest atoms.", "cell": [[12.486, 0.0, 0.0], [0.0, 11.772, 0.0], [0.0, 0.0, 28.0]], "added": ["N 2.81 2.06 12.01", "N 0.10 1.66 11.91", "N 0.13 7.87 11.73", "N 10.01 0.81 11.43", "N 10.79 9.76 10.74", "N 7.84 5.07 10.71", "N 0.96 10.27 10.68", "N 4.46 5.61 10.46", "N 11.87 5.52 10.45", "N 1.30 3.49 10.40", "N 1.84 6.28 10.25", "N 11.11 3.00 10.08", "N 1.67 0.97 9.79", "N 11.62 0.30 9.74", "N 8.81 11.22 9.73", "N 7.85 2.61 9.35", "N 12.43 8.09 9.34", "N 4.36 2.93 9.32", "N 3.57 8.01 9.23", "N 6.22 4.68 8.59", "N 3.52 5.25 8.29", "N 8.87 4.75 8.27", "N 0.16 4.17 8.16", "N 0.85 10.74 8.11"], "others": ["In 2.64 4.40 12.51", "In 3.07 9.45 11.51", "P 1.49 1.97 11.12", "In 7.73 1.09 10.98", "In 4.43 1.29 10.97", "P 11.37 1.60 10.91", "P 12.29 9.11 10.74", "In 6.45 6.71 10.58", "P 0.38 6.84 10.48", "P 10.28 11.25 10.43", "In 9.69 6.06 10.08", "P 12.38 4.09 9.75", "P 3.27 6.46 9.59", "P 0.73 11.45 9.54", "P 7.64 4.28 9.30", "P 4.74 4.51 9.21", "P 4.87 11.30 8.98", "In 5.79 8.86 8.82", "In 10.18 8.32 8.65", "P 8.36 10.11 8.52", "In 2.21 3.09 8.39", "In 6.05 1.91 8.34", "In 9.88 2.83 8.28", "In 1.73 8.80 8.19", "In 12.39 5.61 6.59", "P 6.23 7.49 6.51", "In 4.13 11.68 6.49", "In 8.31 5.88 6.48", "In 8.43 11.58 6.45", "In 0.18 0.05 6.41", "P 10.44 1.39 6.35", "P 2.23 1.60 6.35", "P 10.45 7.28 6.33", "In 4.12 6.07 6.33", "P 1.88 7.28 6.22", "P 6.32 1.22 6.03"]}, "run_times": ["r²SCAN+rVV10 relaxation of the starting surface in our DFT code, with other functionals' single points (60 atoms): 1,436 s on 16 vCPUs (AMD EPYC 9755).", "r²SCAN+rVV10 relaxations of a gas in our DFT code, with other functionals' single points, 5 runs (1 to 4 atoms): 29 to 690 s each on 8 vCPUs (AMD EPYC, Intel Xeon).", "relaxations with the treatment undone, on the learned potential PET-MAD-S (1.6): 20 s on 16 vCPUs (AMD EPYC 9755).", "r²SCAN+rVV10 relaxations of the surfaces that products leave behind, in our DFT code, with other functionals' single points, 2 runs (59 to 83 atoms): 3,367 to 4,508 s each on 16 vCPUs (AMD EPYC, AMD EPYC 9755).", "HSE06 single points in our DFT code, from r²SCAN+rVV10's states (59 atoms): 3,872 s on 32 vCPUs (AMD EPYC 9755).", "basin hopping on the learned potentials PET-MAD-XS and PET-MAD-S (1.6), 5 runs (84 atoms): 1,920 to 5,066 s each on 16 vCPUs (AMD EPYC, Intel Xeon).", "random changes to structures, with no calculation: 9 s on 4 vCPUs (Intel Xeon).", "relaxations with a learned potential, and not DFT, 4 runs (84 atoms): 3 to 22 s each on one shared H100.", "r²SCAN+rVV10 relaxations of a coverage's candidates in our DFT code, with other functionals' single points, 4 runs (84 atoms): 4,278 to 8,391 s each on 16 vCPUs (AMD EPYC 9755, Intel Xeon, Intel Xeon 6975P-C, Intel Xeon Platinum 8488C).", "HSE06 single points in our DFT code, from r²SCAN+rVV10's states (84 atoms): 92 s on one H100."]}